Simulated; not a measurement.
{"material": "amorphous SiO₂/largely crystalline HfO₂ with an oxide layer of 75% Ba and 25% La", "family": "dipole layers between amorphous silica and largely crystalline hafnia", "design": {"dopant": "Ba", "codopant": "La", "share": 25}, "added_cations_1e14_per_cm2": {"Ba": 5.44, "La": 1.81}, "method": "Learned potentials made this structure. NEP89 quenched the two films, and PET-MAD relaxed them, and then, with every mass set to 25 u, melted the middle of the stack at 5000 K, held it at 3200 K for 4.5 ps, cooled it to 1400 K in 9 ps and then to 100 K, and relaxed it. r²SCAN at 500 eV (PAW, Γ point, dipole correction) then relaxed it for up to 12 steps, towards 0.12 eV/Å. Atoms tagged 0 stayed where the potentials put them, and those tagged 2 moved as one body. The undoped stacks' and crystalline oxides' values were calculated beforehand in the DFT code, with the same PAW files. A threshold shift is the vacuum step of a blank, which is the same stack with a layer of HfO₂, less this stack's.", "check_against_measurements": "This method missed its check: for six elements, differences between mean shifts were 0.32 V off, where 0.25 was allowed and predicting no change gives 0.44. That supports a large change's direction, and not its size. The other quantities are unchecked. No measured shift was compared for Ba.", "limits": "There is no silicon channel, gate metal or fixed charge, and the layer was put at the interface by hand. The potentials have no explicit long-range electrostatics. PET-MAD's energies favour large dipoles more than r²SCAN's do, so it probably exaggerates differences between layers. The slab's free faces can set its gap. The melt's height is fixed by an assumed volume for each oxide, which the added thickness mostly repeats.", "note": "This is one small glass. Its step scatters from glass to glass by 0.6 to 1.2 V, depending on the layer, so only the mean of many is a prediction. A state's shares are as the DFT code divides it among the atoms, and another division would give other shares.", "zero_of_the_shifts": "The blank only adds HfO₂ to HfO₂, which should shift nothing, yet its vacuum step lies 0.26 ± 0.05 V from that of the stack with no layer, for an unknown cause. So the zero of these shifts is unsure by about that much, and those from the blank were mostly more negative than the measured ones.", "threshold_shift_of_all_cells_V": {"mean": -1.266, "standard_error": 0.076, "cells": 128, "mean_from_the_stack_with_no_layer": -1.001}, "r2SCAN": {"vacuum_step_hafnia_less_silica_eV": -1.292, "slab_gap_eV": 3.736, "highest_filled_state_shares": {"O": 0.94, "Si": 0.05, "Hf": 0.0, "La": 0.0, "Ba": 0.01}, "lowest_empty_state_shares": {"O": 0.4, "Si": 0.0, "Hf": 0.36, "La": 0.23, "Ba": 0.01}, "threshold_shift_V": -0.348, "largest_force_left_eV_per_angstrom": 0.081, "dopants": {"Ba": {"effective_coordination_number": 5.19, "oxygen_bond_angstrom": 2.731, "share_of_its_oxygens_on_Si": 0.47, "share_of_its_oxygens_on_Hf": 0.63}, "La": {"effective_coordination_number": 5.94, "oxygen_bond_angstrom": 2.439, "share_of_its_oxygens_on_Si": 0.21, "share_of_its_oxygens_on_Hf": 0.86}}, "Si_O_Si_bridges": 42, "oxygens_on_one_Si": 12, "O_O_bonds": 0}, "HSE06_on_that_structure": {"vacuum_step_hafnia_less_silica_eV": -1.437, "slab_gap_eV": 4.821}, "structure_from_the_learned_potentials": {"cell_angstrom": [10.5, 10.5, 30.0], "elements": "O O Si O Si O Si O O O O Si O Si O O Si O O O O O O Si O O O O Si O O O Si Si Si O O Si O O Si O Si O O Si Si O O Si O Si Si O Si Si O O O O O O O O O O O Si O O Si Si O O Hf Hf O O O Hf Hf O O O O Hf Hf O Hf O Hf Hf O O O O O O O Hf Hf O O O O O O O O O Hf Hf O O O Hf Hf O O Hf O Hf O O O O Hf O Hf Hf O Hf Hf O O O O O Hf O Hf O O O La O Ba O O O La O Ba Ba O O O Ba Ba Ba O", "tags": "00001100111011010101000000110000100001011011001110101111010001100100101011122122111212212221211121221111211112211212122221222111222112221212122111111111111111111", "positions_angstrom": [[2.664, 7.051, 7.674], [5.564, 3.476, 8.146], [6.219, 0.589, 7.176], [2.446, 10.055, 9.086], [5.27, 2.559, 11.582], [5.092, 6.941, 12.322], [6.163, 3.412, 6.645], [1.375, 8.033, 5.642], [0.925, 0.452, 15.891], [6.332, 6.816, 10.039], [7.52, 5.841, 12.942], [8.824, 4.387, 7.463], [6.644, 3.202, 12.228], [6.475, 3.046, 19.614], [7.292, 1.156, 8.288], [8.924, 2.207, 13.293], [5.41, 6.345, 6.152], [3.758, 7.007, 10.072], [6.736, 7.254, 5.842], [0.915, 8.417, 10.555], [0.376, 8.959, 7.893], [8.032, 5.595, 8.143], [9.531, 3.603, 8.704], [0.558, 3.048, 8.726], [3.46, 4.846, 8.724], [6.916, 9.828, 6.441], [7.359, 8.239, 12.363], [0.166, 0.113, 10.254], [0.179, 8.973, 6.295], [4.008, 6.889, 5.458], [3.392, 2.081, 8.746], [5.607, 4.732, 5.828], [8.245, 2.9, 11.995], [7.649, 8.38, 6.633], [3.836, 6.4, 8.601], [9.908, 4.815, 6.323], [5.872, 1.86, 6.179], [0.428, 9.681, 11.611], [5.21, 6.528, 7.75], [10.168, 6.403, 12.706], [6.504, 7.115, 13.104], [7.77, 8.082, 8.244], [5.12, 7.616, 10.8], [8.8, 6.569, 10.462], [9.162, 8.438, 5.996], [3.307, 0.58, 8.123], [7.727, 6.777, 9.226], [1.553, 10.116, 12.642], [7.146, 0.153, 13.137], [0.934, 4.253, 6.217], [8.34, 2.043, 10.62], [4.21, 3.451, 9.01], [7.277, 1.037, 9.931], [4.204, 2.026, 12.628], [0.945, 9.53, 9.295], [7.921, 9.717, 12.077], [0.987, 2.714, 5.596], [4.57, 3.651, 10.58], [1.383, 4.032, 7.747], [1.86, 5.415, 5.584], [4.829, 0.07, 7.872], [1.126, 3.235, 10.192], [9.518, 9.55, 12.409], [2.594, 0.757, 6.668], [7.766, 3.491, 6.664], [5.037, 9.161, 10.885], [0.278, 0.039, 5.788], [2.464, 6.873, 6.054], [5.806, 1.404, 10.522], [0.528, 1.597, 7.977], [8.87, 5.846, 11.969], [1.073, 1.298, 6.447], [3.092, 5.594, 18.461], [2.249, 6.327, 16.061], [6.137, 6.15, 19.472], [2.486, 8.762, 24.122], [1.016, 8.766, 22.728], [6.599, 2.842, 15.112], [8.986, 8.774, 22.521], [2.488, 1.761, 24.121], [0.346, 8.924, 19.512], [10.14, 0.013, 20.865], [9.001, 9.636, 18.65], [1.34, 0.014, 24.542], [5.298, 3.544, 20.636], [2.487, 5.259, 24.119], [10.404, 3.512, 23.006], [3.401, 9.168, 17.176], [7.741, 5.264, 24.106], [3.785, 7.011, 24.491], [5.15, 7.013, 23.016], [2.519, 0.51, 17.026], [3.784, 0.012, 24.497], [5.954, 2.811, 18.103], [8.883, 5.19, 16.022], [2.368, 8.384, 19.683], [8.987, 1.763, 22.524], [9.088, 2.078, 16.138], [1.019, 5.261, 22.723], [5.148, 0.013, 23.018], [9.304, 5.48, 20.254], [7.836, 6.951, 20.033], [5.224, 10.297, 20.907], [1.064, 0.028, 18.464], [3.733, 8.767, 22.536], [1.064, 3.718, 16.076], [7.442, 1.77, 20.066], [7.474, 4.412, 19.632], [3.606, 1.096, 15.444], [6.262, 8.764, 22.722], [5.151, 3.512, 23.015], [9.852, 3.803, 17.013], [6.234, 7.301, 14.659], [6.264, 1.761, 22.729], [0.579, 7.902, 17.772], [10.406, 7.013, 23.004], [4.174, 8.693, 20.439], [9.037, 7.016, 24.474], [6.594, 0.011, 24.54], [7.739, 8.764, 24.107], [8.99, 5.265, 22.521], [2.784, 4.458, 16.788], [1.34, 3.513, 24.542], [9.036, 0.016, 24.484], [3.736, 1.76, 22.535], [5.726, 8.334, 19.178], [5.095, 2.187, 16.324], [4.861, 6.876, 20.943], [7.742, 1.762, 24.112], [10.402, 0.016, 23.009], [3.784, 3.508, 24.491], [7.775, 1.194, 14.806], [9.407, 1.831, 20.335], [6.264, 5.264, 22.721], [6.595, 3.516, 24.537], [1.343, 7.01, 24.537], [10.385, 7.137, 20.75], [9.035, 3.514, 24.477], [9.836, 0.421, 17.135], [3.736, 5.259, 22.535], [2.482, 7.45, 17.684], [1.018, 1.764, 22.726], [6.596, 7.015, 24.535], [8.717, 10.008, 15.741], [7.488, 9.364, 20.477], [10.212, 4.998, 18.604], [1.348, 5.634, 10.741], [7.718, 10.075, 10.51], [9.883, 2.145, 18.458], [6.039, 6.13, 17.564], [6.623, 5.087, 15.555], [10.218, 3.578, 20.898], [1.369, 1.96, 13.658], [6.508, 8.748, 16.746], [3.143, 2.437, 17.672], [4.376, 4.091, 15.762], [9.075, 4.267, 11.678], [4.27, 10.083, 13.049], [10.315, 7.29, 15.085], [2.718, 3.835, 20.375], [6.212, 0.554, 16.019]]}, "structure_after_r2SCAN": {"cell_angstrom": [10.5, 10.5, 30.0], "elements": "O O Si O Si O Si O O O O Si O Si O O Si O O O O O O Si O O O O Si O O O Si Si Si O O Si O O Si O Si O O Si Si O O Si O Si Si O Si Si O O O O O O O O O O O Si O O Si Si O O Hf Hf O O O Hf Hf O O O O Hf Hf O Hf O Hf Hf O O O O O O O Hf Hf O O O O O O O O O Hf Hf O O O Hf Hf O O Hf O Hf O O O O Hf O Hf Hf O Hf Hf O O O O O Hf O Hf O O O La O Ba O O O La O Ba Ba O O O Ba Ba Ba O", "tags": "00001100111011010101000000110000100001011011001110101111010001100100101011122122111212212221211121221111211112211212122221222111222112221212122111111111111111111", "positions_angstrom": [[2.664, 7.051, 7.674], [5.564, 3.476, 8.146], [6.219, 0.589, 7.176], [2.446, 10.055, 9.086], [5.295, 2.541, 11.556], [5.111, 6.923, 12.299], [6.163, 3.412, 6.645], [1.375, 8.033, 5.642], [0.941, 0.524, 15.784], [6.325, 6.826, 10.026], [7.545, 5.85, 12.895], [8.824, 4.387, 7.463], [6.67, 3.208, 12.178], [6.524, 3.034, 19.494], [7.292, 1.156, 8.288], [8.956, 2.225, 13.231], [5.41, 6.345, 6.152], [3.756, 7.023, 10.063], [6.736, 7.254, 5.842], [0.931, 8.401, 10.538], [0.376, 8.959, 7.893], [8.032, 5.595, 8.143], [9.531, 3.603, 8.704], [0.558, 3.048, 8.726], [3.46, 4.846, 8.724], [6.916, 9.828, 6.441], [7.387, 8.23, 12.281], [0.19, 0.105, 10.267], [0.179, 8.973, 6.295], [4.008, 6.889, 5.458], [3.392, 2.081, 8.746], [5.607, 4.732, 5.828], [8.267, 2.907, 11.936], [7.649, 8.38, 6.633], [3.836, 6.4, 8.601], [9.908, 4.815, 6.323], [5.872, 1.86, 6.179], [0.466, 9.657, 11.608], [5.21, 6.528, 7.75], [10.202, 6.378, 12.655], [6.534, 7.13, 13.042], [7.77, 8.082, 8.244], [5.115, 7.63, 10.792], [8.811, 6.588, 10.435], [9.162, 8.438, 5.996], [3.307, 0.58, 8.123], [7.721, 6.78, 9.217], [1.592, 10.077, 12.64], [7.182, 0.16, 13.037], [0.934, 4.253, 6.217], [8.369, 2.026, 10.585], [4.21, 3.451, 9.01], [7.297, 1.024, 9.914], [4.25, 2.003, 12.619], [0.951, 9.526, 9.292], [7.962, 9.701, 12.011], [0.987, 2.714, 5.596], [4.568, 3.637, 10.58], [1.383, 4.032, 7.747], [1.86, 5.415, 5.584], [4.829, 0.07, 7.872], [1.145, 3.223, 10.188], [9.546, 9.51, 12.386], [2.594, 0.757, 6.668], [7.766, 3.491, 6.664], [5.032, 9.17, 10.923], [0.278, 0.039, 5.788], [2.464, 6.873, 6.054], [5.833, 1.397, 10.501], [0.528, 1.597, 7.977], [8.892, 5.844, 11.923], [1.073, 1.298, 6.447], [3.115, 5.617, 18.32], [2.293, 6.363, 15.908], [6.183, 6.17, 19.323], [2.538, 8.762, 23.978], [1.067, 8.764, 22.585], [6.626, 2.853, 15.026], [9.038, 8.773, 22.377], [2.54, 1.76, 23.978], [0.406, 8.923, 19.378], [10.206, 0.013, 20.724], [9.036, 9.635, 18.516], [1.392, 0.013, 24.399], [5.348, 3.504, 20.527], [2.539, 5.258, 23.976], [10.456, 3.511, 22.862], [3.407, 9.207, 16.998], [7.792, 5.263, 23.962], [3.837, 7.01, 24.348], [5.202, 7.012, 22.872], [2.533, 0.559, 16.914], [3.836, 0.011, 24.353], [5.989, 2.752, 17.996], [8.914, 5.22, 15.894], [2.42, 8.404, 19.532], [9.039, 1.762, 22.38], [9.058, 2.102, 16.071], [1.07, 5.26, 22.579], [5.2, 0.012, 22.875], [9.351, 5.484, 20.113], [7.89, 6.958, 19.881], [5.278, 10.3, 20.765], [1.102, 0.043, 18.348], [3.784, 8.766, 22.392], [1.087, 3.749, 15.913], [7.517, 1.782, 19.936], [7.493, 4.417, 19.498], [3.57, 1.184, 15.324], [6.314, 8.763, 22.579], [5.203, 3.511, 22.872], [9.887, 3.824, 16.861], [6.287, 7.358, 14.593], [6.316, 1.76, 22.586], [0.616, 7.914, 17.628], [10.457, 7.012, 22.861], [4.225, 8.696, 20.301], [9.089, 7.015, 24.33], [6.646, 0.01, 24.397], [7.791, 8.763, 23.964], [9.042, 5.264, 22.377], [2.799, 4.49, 16.651], [1.392, 3.512, 24.399], [9.087, 0.015, 24.34], [3.788, 1.759, 22.392], [5.761, 8.326, 19.035], [5.11, 2.207, 16.202], [4.915, 6.883, 20.806], [7.794, 1.761, 23.968], [10.454, 0.015, 22.865], [3.836, 3.507, 24.348], [7.798, 1.205, 14.703], [9.479, 1.839, 20.2], [6.316, 5.263, 22.578], [6.647, 3.515, 24.393], [1.394, 7.009, 24.393], [10.442, 7.126, 20.607], [9.087, 3.514, 24.333], [9.872, 0.458, 17.026], [3.788, 5.258, 22.392], [2.528, 7.475, 17.528], [1.07, 1.763, 22.583], [6.648, 7.014, 24.392], [8.752, 10.042, 15.628], [7.554, 9.354, 20.345], [10.237, 5.006, 18.456], [1.342, 5.64, 10.686], [7.759, 10.056, 10.449], [9.969, 2.174, 18.338], [6.1, 6.146, 17.42], [6.658, 5.099, 15.414], [10.278, 3.585, 20.757], [1.477, 2.014, 13.496], [6.613, 8.783, 16.662], [3.139, 2.49, 17.582], [4.406, 4.115, 15.656], [9.079, 4.275, 11.602], [4.358, 10.06, 13.163], [10.316, 7.359, 15.002], [2.765, 3.762, 20.208], [6.154, 0.532, 15.793]]}, "run_times": ["melt and quench of 2 cells with the learned potential PET-MAD, 64 runs (161 atoms): 2,527 to 5,559 s each on 4 vCPUs (AMD EPYC, Intel Xeon).", "r²SCAN relaxation, 128 runs (161 atoms): 138 to 1,475 s each on 16 vCPUs (AMD EPYC, Intel Xeon).", "HSE06 single point, 4 runs (161 atoms): 414 to 770 s each on 16 vCPUs (AMD EPYC, Intel Xeon)."]}